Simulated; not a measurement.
{"formula": "(H3O)CdCl3", "space_group": "Pnma", "property": "spin–orbit splittings at the band edges", "method": {"name": "r²SCAN with spin–orbit coupling", "program": "dft", "known_error": "In our tests on 11 semiconductors with no atom heavier than tellurium, r²SCAN's split-off energies were typically 5% under the measured ones (in Carrier and Wei, arXiv:cond-mat/0403409), while its gaps are usually too narrow, and its spin splittings have had only one test against measurement (Sakano et al., arXiv:1205.3005)."}, "notes": ["The bands, and so the gap, were made self-consistent with spin–orbit coupling, with no atom moved.", "The crystal has an inversion, which with time reversal keeps every level twofold, so no band's spins are split.", "Coordinates of k are in the reciprocal axes of the conventional cell.", "The remaining notes are on the crystal's structure and ground state.", "The gap in r²SCAN+rVV10 is typically 20 to 30% too narrow, by our tests."], "caution": "The crystal's structure or ground state is in some doubt; see the notes after the results.", "values": {"r²SCAN_gap_without_the_coupling_eV": 4.19, "r²SCAN_gap_with_the_coupling_eV": 4.18, "valence_top_at": "near k = (0, 0.17, 0)", "conduction_bottom_at": "Γ", "valence_spin_splitting_meV": 0, "valence_spin_splitting_coefficient_α_eV_Å": 0, "conduction_spin_splitting_meV": 0, "conduction_spin_splitting_coefficient_α_eV_Å": 0}, "structure": {"cell": {"a": 8.803, "b": 4.044, "c": 14.829}, "sites": [["Cd", "4c", 0.2025, 0.25, 0.026], ["O", "4c", 0.4505, 0.25, 0.799], ["H", "4c", 0.4374, 0.25, 0.7321], ["H", "8d", 0.0197, 0.0546, 0.6883], ["Cl", "4c", -0.0153, 0.25, 0.9031], ["Cl", "4c", 0.1566, 0.25, 0.4635], ["Cl", "4c", 0.3108, 0.25, 0.1891]], "relaxed_in": "r²SCAN+rVV10", "starting_structure": "a calculated one from the Materials Project"}, "ground_state": {"method": "r²SCAN+rVV10", "program": "dft", "energy_above_hull_meV_per_atom": 26, "magnetic_order": "none"}, "notes_on_the_results": {"notes": ["Without the coupling, neither edge is a threefold level that lies clear of the other bands, so no split-off energy is given.", "The remaining notes are on the crystal's structure and ground state.", "The crystal's relaxation moved far from the starting structure."]}, "run_times": {"this_property": ["r²SCAN single point (32 atoms, 20 k-points): 17 s on 4 vCPUs (AMD EPYC).", "r²SCAN single point (32 atoms, 84 k-points): 16 s on 16 vCPUs (AMD EPYC).", "r²SCAN single point with band energies, 2 runs (32 atoms, 20 k-points): 10 s (bands at 13 k-points) and 20 s (bands at 61 k-points) on 16 vCPUs (AMD EPYC).", "r²SCAN+SOC single point with band energies (32 atoms, 20 k-points, with a search for the band edges over many further k-points): 28 s on 16 vCPUs (AMD EPYC).", "Together these used 21 vCPU-minutes."]}}